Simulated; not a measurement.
{"formula": "Ag2AuF3", "space_group": "C2/m", "property": "orbital make-up of the electronic states", "method": {"name": "r²SCAN, with Löwdin's projections of the states", "program": "our DFT code", "known_error": "In our tests on 61 crystals, our DFT code and VASP agreed within 0.05 eV on a centre and 1 point on a share nine times in ten, but another choice of orbitals often changes a share by 10 to 60% of itself, and typically moves a centre by 0.1 eV, or by 0.3 for an early metal's d and 0.7 for a metal's p."}, "notes": ["Our DFT code projects the states on free atoms' orbitals, made orthogonal by Löwdin's method, and our own script averages over energy, so counts and shares are approximate.", "A shell's centre is the mean energy of the middle 80% of its filled states, over all its element's atoms, and its marks are the means around their 10% and 90% points. Its count includes its share of the bonds, so a formally empty shell has one too.", "What a shell has below the lowest energy that is counted, as in the 2s bands of N, O and F, is left out, so its count can be short.", "Energies are from the Fermi level, and states are counted down to −12 eV. A shell may have gaps between its marks, so its centre is a mean and needn't be a level. Weight in a distant band can pull a mark far out, and the centre too.", "Densities of states are of both spins, and are converged to about 5%, except beside narrow peaks and in dips. Those at the Fermi level are averaged over about 0.1 eV, so beside a steep edge they take in its tail.", "The rest of the states lies in shells that aren't named, such as most elements' outer s, or in no orbital, as between the atoms. Most metals' empty p shells aren't projected on, so their neighbours' counts and shares take in part of that weight.", "These states are calculated without spin–orbit coupling, which would split Au 5d.", "The remaining notes are on the crystal's structure and ground state.", "Without a U, r²SCAN can turn an insulating oxide or halide with moments into a metal.", "r²SCAN can give a metal moments that are too large, or that the real one lacks, and can choose the wrong order."], "caution": "The crystal's structure or ground state is in some doubt; see the notes after the results.", "structure": {"cell": {"a": 13.009, "b": 3.242, "c": 9.466, "beta": 112.79}, "sites": [["Ag", "4i", 0.0162, 0, 0.3099], ["Ag", "4i", 0.3323, 0, 0.905], ["Au", "4i", 0.3909, 0, 0.4293], ["F", "4i", 0.1688, 0, 0.9031], ["F", "4i", 0.2157, 0, 0.3034], ["F", "4i", 0.4779, 0, 0.8565]], "relaxed_in": "r²SCAN", "starting_structure": "a calculated one from the Alexandria database"}, "values": {"filled_shells": {"Ag 4d": {"electrons_per_atom": 9.7, "centre_eV": -2.34, "lower_mark_eV": -4.6, "upper_mark_eV": -0.9}, "Au 5d": {"electrons_per_atom": 9.7, "centre_eV": -2.68, "lower_mark_eV": -4.8, "upper_mark_eV": -1.0}, "F 2p": {"electrons_per_atom": 5.7, "centre_eV": -3.84, "lower_mark_eV": -5.5, "upper_mark_eV": -1.2}}, "states_at_the_fermi_level_per_eV_per_atom": 0.23, "mean_states_per_eV_per_atom_in_ranges_from_the_fermi_level": {"−1.5 to 0 eV": 1.09, "−0.3 to 0 eV": 0.31, "0 to 0.3 eV": 0.35, "0 to 1.5 eV": 0.11}, "shares_at_the_fermi_level_percent": {"Ag 4d": 53, "F 2p": 30, "Au 5d": 5, "the rest": 12}, "states_at_the_fermi_level_per_eV_per_atom_of_its_element": {"Ag 4d": 0.36, "Au 5d": 0.07, "F 2p": 0.14}}, "ground_state": {"method": "r²SCAN", "program": "our DFT code", "energy_above_hull_meV_per_atom": 78, "magnetic_order": "ferromagnetic", "kind_of_order_is_decided_in_this_method": false}, "notes_on_the_results": {"notes": ["Within 1.5 eV of the Fermi level the density of states, per eV and atom and averaged over about 0.1 eV, is highest (2.11) at −1.45 eV. Within 1.5 eV of the Fermi level it is lowest (0.026) at +1.10 eV.", "The remaining notes are on the crystal's structure and ground state.", "The magnetic order is undecided, since the lowest states are too close to rank with confidence.", "Spin–orbit coupling takes the ground state's density of states at the Fermi level from 0.23 to 0.29 per eV per atom."]}, "run_times": {"this_property": ["Our DFT code, r²SCAN single point with density of states (12 atoms, 11×11×11 k-mesh, 21×21×21 k-mesh for the density of states, spin-polarised): 5.4 min on 16 vCPUs (AMD EPYC)."]}}